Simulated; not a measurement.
{"title": "On amorphous HfOF₂, one Hf atom takes 1 HCOO in exchange for the surface's halide", "sort": "ligand exchange", "process": "A model of a step in thermal atomic layer etching. Materials and reagents are varied systematically, so this pair needn't be a known or workable etch.", "surface": "amorphous HfOF₂. The reacting atom is one of the top Hf atoms, chosen for its bonds to F. As prepared it has 6 F as neighbours, of which 1 F is terminal. But the starting surface here is a rebuilt form that a search found, 0.24 eV below the prepared one in r²SCAN+rVV10, in which the Hf atom has moved 2.1 Å and has 6 F and 1 O as neighbours.", "notation": "Each energy is that of its equation's right side less the left, so it's negative where energy is released. What isn't in square brackets is a gas.", "series": [{"series": "On fluorides and fluorinated surfaces, a metal atom takes 1 HCOO in exchange for the surface's halide", "what_changes": "the surface", "here": "amorphous HfOF₂"}, {"series": "On amorphous HfOF₂, one Hf atom takes 1 of an anionic ligand in exchange for the surface's halide", "what_changes": "the ligand", "here": "HCOO"}, {"series": "On amorphous HfOF₂, one Hf atom takes one HCOO after another", "what_changes": "their number", "here": 1}], "method": {"slab": "The slab is the lowest of 16 melts that were quenched within about 25 ps by the learned potential PET-MAD with D3(BJ). Both its sides were relaxed in r²SCAN+rVV10 before its lowest atoms were held. For this record DFT relaxed all but the 36 held atoms of the slab's 104 (Hf₂₆O₂₆F₅₂), in a periodic cell of 11.80 by 11.80 Å at 90° (1.39 nm²) that is 32.5 Å high.", "dft": "Plane-wave PAW DFT in our DFT code, with a cutoff of 570 eV (around which the plane waves fade out), the Γ point alone, Gaussian smearing of 0.02 eV and a dipole correction. Each gas is one molecule in a box, at the same cutoff. Structures were converged on r²SCAN+rVV10's own forces, to 0.03 eV/Å unless a doubt says otherwise, by our optimiser, in which a learned potential only chooses the next point. Each energy is then a single point with a search for lower electronic states, magnetic ones included. The values in HSE06-D3(BJ), rev-vdW-DF2, RPBE and ωB97M-V are such single points on r²SCAN+rVV10's structures, and not those methods' own minima or saddles. RPBE has no dispersion term, so can put a state that dispersion binds, as it does a large adsorbed molecule, far too high.", "search": "Each changed surface was searched with the potential PET-MAD-S 1.6, learned from r²SCAN without spin, with D3(BJ) added, in 240 to 624 relaxations from random starts, short hot dynamics, ligands placed anew and hops of anions. Only forms in which every ligand is whole and bonded to the reacting atom, and no other metal atom has moved by over 1.6 Å, were counted. Those counts include a deeper search, from new starts and with more moves of anions, for the surface without its Hf atom and 4 F. The vacancy was also searched without the limit on moves, which gained 0.1 eV at most. More starts were then made from these states' forms and their relatives' (with other ligands, or more or fewer, on this slab or a like one), and most were first relaxed and ranked with a second learned potential. Such a start led DFT to the given form of [the starting surface] and [the surface with 1 HCOO on its Hf atom and 1 F fewer]. This record's counts and times leave out that ranking, and the starts that weren't kept. Molecules' shapes and spins were searched with the learned potential OrbMol-v2. DFT relaxed the lowest one or few of each, and its own lowest is given. A lower form may exist."}, "known_errors": ["This sort missed our check against the temperatures at which chlorosilanes and TiCl₄ begin to etch fluoride powders, which tests only an order. Over 17 cases, the energy of an atom's whole removal from one flat face in r²SCAN+rVV10 put 28 of 38 like pairs (74%) in the measured order, where the mark was 75% and chance gives 50%. Those cases rest on seven slabs, and no other ligand or sort of surface was tested.", "A search with twice the effort and another seed led DFT to a form of one of the changed surfaces over 0.1 eV lower in 11 of 46 repeated cases (by up to 1.33 eV). Those repeats were made without any deeper search. On halides, slabs with 1.5 to 2.1 times the atoms changed 12 cases' energies by 0.076 eV on average (2.1% of their mean size), and by at most 0.22. VASP, on the same structures and where it found the same total moments, changed 26 cases' energies by 0.035 eV on average (1.3% of their mean size), and by at most 0.18. A finer k-mesh changed 24 cases' energies by 0.007 eV on average (0.2% of their mean size), and by at most 0.08.", "With two or more ligands on the atom, one search alone can miss a far lower form. ", "Molecules and crystals passed our check of the changes between like cases, against measured or tabulated enthalpies, which include the vibrations that these energies lack. r²SCAN+rVV10's mean errors, with their shares of the enthalpies' mean size, were 0.17 eV (5%) for 19 sublimations of halides, 0.10 eV (9%) for 13 gaseous dimers and adducts, 0.31 eV (33%) for 9 gas reactions that each exchange two to four F for Cl (half of it from InF₃ alone) and 0.33 eV (35%) for 4 reactions that form gaseous acetylacetonates. In the first two groups its values mostly lie above the enthalpies. On r²SCAN+rVV10's structures the four shares were 4, 8, 50 and 52% in HSE06-D3(BJ); 11, 10, 39 and 46% in rev-vdW-DF2; 43, 42, 41 and 53% in RPBE; 4, 5, 35 and 24% in ωB97M-V.", "Energies are electronic ones, extrapolated to no smearing, with no zero-point, thermal or entropy terms and no spin–orbit coupling. They hold for this slab and coverage, and the slab's size wasn't varied for this case.", "These are differences between minima. No barrier was calculated, nor any decomposition of the ligands, and each gas is the one written molecule, though some would condense or form larger ones."], "doubts": ["An amorphous surface has many unlike sites, and this is one site of one small model."], "values": [{"quantity": "energy to take up the last ligand from its acid", "definition": "[the starting surface] + HCOOH → [the surface with 1 HCOO on its Hf atom and 1 F fewer] + HF", "eV": {"r²SCAN+rVV10": -0.43, "HSE06-D3(BJ)": -0.43, "rev-vdW-DF2": -0.35, "ωB97M-V": -0.49}}, {"quantity": "energy for the atom to leave with its ligands", "definition": "[the surface with 1 HCOO on its Hf atom and 1 F fewer] → [the surface without its Hf atom and 4 F] + HfF₃(HCOO)", "eV": {"r²SCAN+rVV10": 3.8, "HSE06-D3(BJ)": 3.28, "rev-vdW-DF2": 2.86, "ωB97M-V": 3.93}}, {"quantity": "energy for the atom to leave as its plain halide", "definition": "[the starting surface] → [the surface without its Hf atom and 4 F] + HfF₄", "eV": {"r²SCAN+rVV10": 3.19, "HSE06-D3(BJ)": 2.64, "rev-vdW-DF2": 2.25, "ωB97M-V": 3.29}}, {"quantity": "energy of the whole removal from this site", "definition": "[the starting surface] + HCOOH → [the surface without its Hf atom and 4 F] + HfF₃(HCOO) + HF", "eV": {"r²SCAN+rVV10": 3.37, "HSE06-D3(BJ)": 2.84, "rev-vdW-DF2": 2.51, "ωB97M-V": 3.44}}], "notes": ["With 1 HCOO, a ligand is mainly bonded to a neighbouring Hf atom."], "states": {"about": "All of these are r²SCAN+rVV10's, unless a key names another method. An atom's number is its place in the cell, and a bonded neighbour is any atom within about 1.3 times the sum of the covalent radii. A slab's gap and edges are those of the whole thin slab at its k-points, surface states and underside included, so they aren't the material's own. Where a molecule has no bound empty level, its LUMO is a state of its box. The dipole is the whole cell's, and is positive where its positive end is on top. Numbers differ from state to state. Positions are those of the reacting atom, its ligands and their bonded neighbours, or of the atoms around a vacancy, with the vacuum along +z.", "each": [{"state": "the starting surface", "formula": "Hf₂₆O₂₆F₅₂", "other_starts_relaxed_by_dft_lie_higher_by_eV": [0.24], "bonded_neighbours_Å": {"Hf59": "F48 1.88, F13 2.02, F25 2.12, F28 2.12, F46 2.13, F42 2.18, O89 2.20"}, "bonds_that_tie_it_to_the_surface_Å": {"Hf59": [2.02, 2.12, 2.12, 2.13, 2.18, 2.2]}, "bader_charges_e": {"Hf59": 2.86}, "gap_eV": {"r²SCAN+rVV10": 4.99, "HSE06-D3(BJ)": 6.2}, "band_edges_from_the_vacuum_eV": {"r²SCAN+rVV10": {"highest_filled": -8.75, "lowest_empty": -3.75}, "HSE06-D3(BJ)": {"highest_filled": -9.54, "lowest_empty": -3.34}}, "dipole_e_Å": -0.16, "positions_Å": "F13 4.50 -0.51 15.27; F25 7.27 -3.07 15.65; F28 6.74 0.88 15.06; F42 4.94 -2.58 16.37; F46 8.11 -1.32 14.35; F48 6.92 -0.79 17.37; Hf59 6.40 -1.14 15.60; O89 5.67 -2.30 13.86"}, {"state": "the surface with 1 HCOO on its Hf atom and 1 F fewer", "formula": "Hf₂₆CHO₂₈F₅₁", "other_starts_relaxed_by_dft_lie_higher_by_eV": [0.33, 0.38, 0.51, 0.6], "bonded_neighbours_Å": {"Hf58": "F47 1.88, F13 2.00, F28 2.05, F45 2.09, F25 2.15, O88 2.11"}, "bonds_that_tie_it_to_the_surface_Å": {"Hf58": [2.0, 2.05, 2.09, 2.11, 2.15]}, "ligands'_bonds_to_metal_atoms_Å": ["HCOO: O104–Hf55 2.22, O104–Hf58 2.84, O106–Hf59 2.16"], "rise_from_its_starting_place_Å": -0.01, "bader_charges_e": {"Hf58": 2.85, "O104": -1.27, "O106": -1.25, "sum over the ligands": -0.69}, "gap_eV": {"r²SCAN+rVV10": 5.09, "HSE06-D3(BJ)": 6.35}, "band_edges_from_the_vacuum_eV": {"r²SCAN+rVV10": {"highest_filled": -8.43, "lowest_empty": -3.34}, "HSE06-D3(BJ)": {"highest_filled": -9.21, "lowest_empty": -2.86}}, "dipole_e_Å": 0.08, "positions_Å": "F13 4.39 -0.46 15.26; F25 4.87 -2.51 16.40; F28 6.71 0.86 15.10; F45 8.09 -1.61 14.71; F47 6.93 -1.04 17.35; Hf55 7.62 -3.29 13.52; Hf58 6.26 -1.08 15.59; Hf59 8.19 -6.55 13.72; O88 5.70 -2.26 13.93; O104 6.97 -3.84 15.57; C105 6.81 -4.98 16.07; O106 7.10 -6.08 15.52; H107 6.37 -5.03 17.07"}, {"state": "HCOOH", "formula": "CH₂O₂", "bonded_neighbours_Å": {"H1": "O2 0.97"}, "bader_charges_e": {"H1": 0.59, "O4": -1.21}}, {"state": "HF", "formula": "HF", "bonded_neighbours_Å": {"H1": "F2 0.92"}, "bader_charges_e": {"H1": 0.72, "F2": -0.72}}, {"state": "the surface without its Hf atom and 4 F", "formula": "Hf₂₅O₂₆F₄₈", "other_starts_relaxed_by_dft_lie_higher_by_eV": [0.02, 0.25, 0.31], "bonded_neighbours_Å": {"O84": "Hf52 2.00, Hf49 2.10, Hf50 2.25", "F23": "Hf49 1.91", "Hf52": "F45 1.90, F11 2.25, O84 2.00, O91 2.01, O81 2.18, O86 2.30", "F26": "Hf61 1.88", "Hf49": "F23 1.91, F5 2.12, O99 2.01, O85 2.07, O84 2.10, O98 2.19", "Hf61": "F26 1.88, F47 2.04, F34 2.06, F6 2.07, F33 2.09, F9 2.13, F17 2.20", "F44": "Hf70 1.89", "Hf54": "O81 2.01, O96 2.01, O99 2.02, O94 2.08, F24 2.04, F36 2.16"}, "gap_eV": {"r²SCAN+rVV10": 5.14, "HSE06-D3(BJ)": 6.32}, "dipole_e_Å": -0.27, "positions_Å": "F23 4.69 -2.60 16.43; F26 7.35 1.70 15.04; F44 -0.54 -2.48 16.90; Hf49 3.75 -2.59 14.77; Hf52 7.45 -3.10 13.52; Hf54 4.78 -5.40 12.50; Hf61 6.44 1.83 13.40; O84 5.61 -2.37 13.82"}, {"state": "HfF₃(HCOO)", "formula": "HfCHO₂F₃", "bonded_neighbours_Å": {"Hf1": "F4 1.88, F3 1.88, F2 1.89, O7 2.16, O5 2.23, C6 2.55"}, "bader_charges_e": {"Hf1": 2.77, "F2": -0.7, "F3": -0.69, "F4": -0.69, "O5": -1.24, "O7": -1.24}, "homo_lumo_gap_eV": {"r²SCAN+rVV10": 6.25, "HSE06-D3(BJ)": 7.67}, "positions_Å": "Hf1 8.18 7.81 8.89; F2 9.12 6.20 8.58; F3 6.64 7.23 9.80; F4 9.35 8.78 10.00; O5 7.20 9.62 8.04; C6 7.53 9.23 6.88; O7 8.17 8.14 6.75; H8 7.26 9.82 6.00"}, {"state": "HfF₄", "formula": "HfF₄", "bonded_neighbours_Å": {"Hf1": "F5 1.89, F2 1.89, F4 1.89, F3 1.89"}, "bader_charges_e": {"Hf1": 2.78, "F5": -0.69}}]}, "run_times": ["r²SCAN+rVV10 relaxation in our DFT code, with the learned potential PET-MAD choosing the steps, 19 runs (99 to 107 atoms): 48 to 323 s each on 16 vCPUs (AMD EPYC, AMD EPYC 9755, Intel Xeon, Intel Xeon 6975P-C).", "r²SCAN+rVV10 single point in our DFT code, with a search for lower electronic states, 19 runs (99 to 107 atoms): 113 to 436 s each on 16 vCPUs (AMD EPYC, AMD EPYC 9755, Intel Xeon).", "search for low forms with the learned potential PET-MAD and D3(BJ), 5 runs (99 to 107 atoms): 2,333 to 4,129 s each on 16 vCPUs (AMD EPYC).", "search for low forms with the learned potential PET-MAD and D3(BJ) (104 atoms): 1,740 s on 32 vCPUs (AMD EPYC).", "rev-vdW-DF2 single point in our DFT code, with a search for lower electronic states, 4 runs (99 to 107 atoms): 53 to 172 s each on 16 vCPUs (AMD EPYC, AMD EPYC 9755).", "RPBE single point in our DFT code, with a search for lower electronic states, 4 runs (99 to 107 atoms): 50 to 140 s each on 16 vCPUs (AMD EPYC, AMD EPYC 9755, Intel Xeon).", "HSE06-D3(BJ) single point in our DFT code, with a search for lower electronic states, 2 runs (104 to 107 atoms): 24 to 27 s each on one H100.", "ωB97M-V single point in our DFT code, with a search for lower electronic states, 2 runs (104 to 107 atoms): 55 to 70 s each on one H100.", "search for a molecule's low forms with the learned potential OrbMol-v2, 4 runs (2 to 8 atoms): 11 to 18 s each on 8 vCPUs (AMD EPYC, Intel Xeon).", "r²SCAN+rVV10 relaxation of a molecule in our DFT code, with the learned potential OrbMol-v2 choosing the steps, 4 runs (2 to 8 atoms): 12 to 39 s each on 16 vCPUs (AMD EPYC).", "r²SCAN+rVV10 single point of a molecule in our DFT code, with a search for lower electronic states, 4 runs (2 to 8 atoms): 32 to 99 s each on 8 vCPUs (AMD EPYC).", "rev-vdW-DF2 single point of a molecule in our DFT code, with a search for lower electronic states, 4 runs (2 to 8 atoms): 18 to 60 s each on 8 vCPUs (AMD EPYC).", "RPBE single point of a molecule in our DFT code, with a search for lower electronic states, 4 runs (2 to 8 atoms): 9 to 43 s each on 8 vCPUs (AMD EPYC).", "HSE06-D3(BJ) single point of a molecule in our DFT code, with a search for lower electronic states, 2 runs (2 to 5 atoms): 19 to 28 s each on 8 vCPUs (AMD EPYC).", "ωB97M-V single point of a molecule in our DFT code, with a search for lower electronic states, 2 runs (2 to 5 atoms): 66 to 72 s each on 8 vCPUs (AMD EPYC).", "HSE06-D3(BJ) single point in our DFT code, with a search for lower electronic states, 2 runs (99 atoms): 599 to 848 s each on 16 vCPUs (AMD EPYC, Intel Xeon).", "ωB97M-V single point in our DFT code, with a search for lower electronic states, 2 runs (99 atoms): 1,665 to 1,842 s each on 16 vCPUs (AMD EPYC).", "HSE06-D3(BJ) single point of a molecule in our DFT code, with a search for lower electronic states, 2 runs (5 to 8 atoms): 11 to 17 s each on one H200.", "ωB97M-V single point of a molecule in our DFT code, with a search for lower electronic states (8 atoms): 22 s on one H200.", "ωB97M-V single point of a molecule in our DFT code, with a search for lower electronic states (5 atoms): 17 s on one H100."]}